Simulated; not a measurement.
{"formula": "Y3Ni4Ga2", "space_group": "C2/m", "property": "Bader charges", "method": {"name": "r²SCAN, with Bader's analysis of the density", "program": "our DFT code", "known_error": "In our tests on over 100 crystals, our DFT code's and VASP's mean charges of an element differed by 0.01 e in the median, and by about 0.3 e at most, in perchlorates, where our DFT code's match a calculation with all the electrons."}, "notes": ["Sites are numbered by element in the order of the structure's list, and are given only where an element's atoms differ by 0.05 e or more.", "A Bader charge is not an oxidation state: in a salt it's usually smaller, and in an alloy it also counts how the atoms share the space.", "Our own script averages the atoms' charges, and gives any maximum of the density on a bond between two like atoms of a non-metal or metalloid to those atoms.", "Electrons between the atoms, as in an electride, count as an atom's unless the density has a maximum there."], "values": {"mean_charges_e": {"Y": 1.58, "Ni": -0.97, "Ga": -0.42}, "charges_of_unlike_sites_e": {"Y1": 1.67, "Y2": 1.54, "Ni1": -1.1, "Ni2": -0.85}, "mean_basin_volumes_Å3": {"Y": 16.2, "Ni": 18.2, "Ga": 18.8}}, "structure": {"cell": {"a": 9.705, "b": 4.093, "c": 8.088, "beta": 98.61}, "sites": [["Y", "2a", 0, 0, 0], ["Y", "4i", 0.3759, 0, 0.6198], ["Ni", "4i", 0.0837, 0, 0.6345], ["Ni", "4i", 0.2658, 0, 0.9146], ["Ga", "4i", 0.3204, 0, 0.2178]], "relaxed_in": "r²SCAN", "starting_structure": "a calculated one from the Open Quantum Materials Database"}, "ground_state": {"method": "r²SCAN", "program": "our DFT code", "energy_above_hull_meV_per_atom": 9, "magnetic_order": "none"}, "run_times": {"this_property": ["Our DFT code, r²SCAN single point with Bader charges (9 atoms, 576 k-points): 19 s on 16 vCPUs (AMD EPYC)."]}}